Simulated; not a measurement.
{"formula": "ZrSiO4", "space_group": "I4_1/amd", "property": "point defect", "of": {"defect": "P on Si's site"}, "method": {"name": "HSE06 supercell at one k-point, with the atoms relaxed from where r²SCAN left them after a search in PBEsol, and corrected for its size, with r²SCAN's changes of energy in a larger supercell of 252 atoms", "program": "VASP 6.6.1, with our DFT code for the band gap and the permittivities, and pydefect 0.10.1 for the correction", "known_error": "Twenty donors' levels were 0.13 eV from measured ones on average, but the eight deeper than 0.1 eV were 0.3 off and the worst 1.2; those tests had no larger supercell and no relaxation in the hybrid."}, "notes": ["Charges from +1 to −3 were calculated, in a supercell of 96 atoms whose images lie 11.1 Å apart. There, at one mean-value k-point, away from Γ, VASP relaxed 15 defect structures with PBEsol, and then, with r²SCAN, the best at each charge that the defect held. A relaxation stops, often at its first step in the second functional, once it is predicted to gain under 4 meV more in the first or 8 meV in the second, and that gain is counted. One that runs out of steps may have up to 50 meV left. The size correction (after Kumagai and Oba) uses a static permittivity of 11.9 to 12.6 by axis.", "The remaining notes are on the crystal's structure and ground state.", "The gap in r²SCAN is typically 20 to 30% too narrow, by our tests."], "caution": "Some of these results are doubtful; see the notes after them.", "structure": {"origin_choice": 2, "cell": {"a": 6.624, "c": 5.989}, "sites": [["Zr", "4a", 0, 0.75, 0.125], ["Si", "4b", 0, 0.25, 0.375], ["O", "16h", 0, 0.066, 0.1959]], "relaxed_in": "r²SCAN", "starting_structure": "a measured one from the Crystallography Open Database"}, "values": {"stable_charges": null, "transition_levels": null}, "ground_state": {"method": "r²SCAN", "program": "our DFT code", "energy_above_hull_meV_per_atom": 0, "magnetic_order": "none"}, "notes_on_the_results": {"notes": ["VASP then relaxed the perfect cell and five of the defect's structures in HSE06, on the same lattice. The perfect cell's atoms moved by up to 0.01 Å, which gained 0.01 eV, and the defect's structures were given the same moves beforehand. The valence-band top is the perfect cell's highest level, moved by r²SCAN's step from its k-point to the true top, and the gap of 6.4 eV is HSE06's by our DFT code.", "With r²SCAN, VASP also relaxed the states that are stable or nearly so in a larger supercell, of 252 atoms whose images lie 14.5 Å apart, and corrected them likewise. That changed their energies by −0.01 eV at +1, 0.00 eV at 0 and +0.04 eV at −1. HSE06 wasn't run in that cell, and its energies at those charges are given the same changes.", "Its levels in HSE06 aren't settled, since not every run finished soundly.", "Counting from the valence-band top, the study from r²SCAN's energies, in the same gap, has (+1/0) at 5.46 eV; (0/−1) unsettled at 5.79 eV. That study's energy at a charge of 0 isn't plain r²SCAN's, whose self-interaction tends to spread a carrier. The trapped electron's energy is taken from its orbital, as calculated in the same structure without that carrier.", "These further numbers aren't settled. By HSE06's own states, at +1, 0 and −1, (+1/−1) lies 0.79 eV below the conduction-band bottom, and the metastable (+1/0) lies 0.48 eV below the conduction-band bottom."]}, "run_times": {"this_property": ["Our DFT code, r²SCAN single point (12 atoms, 4×4×4 k-mesh): 5 s on 4 vCPUs (AMD EPYC).", "Our DFT code, HSE06 single point with band energies (12 atoms, 45 k-points, bands at 5 k-points): 21 s on 16 vCPUs (AMD EPYC).", "Our DFT code, r²SCAN single point with band energies (12 atoms, 192 k-points, bands at 4 k-points): 8 s on 4 vCPUs (AMD EPYC).", "Our DFT code, r²SCAN DFPT Γ-point phonons, permittivity and Born charges with their ground state (12 atoms, 4×4×4 k-mesh, further k-points of its own for the field's response): 8 s on 16 vCPUs (AMD EPYC).", "pydefect, finite-size charge corrections, 27 runs: 2 to 4 s each on 4 vCPUs, summing to 63 s.", "Its runs, timed or not, include those on the perfect crystal, and the semilocal search for the defect's structures."]}}